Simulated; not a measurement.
{"formula": "Bi2Se3", "space_group": "R-3m", "property": "point defect", "of": {"defect": "Bi on Se's site", "site": ["Se", "6c", 0, 0, 0.2145]}, "method": {"name": "r²SCAN+rVV10 supercell at one k-point, searched from several starting structures in PBEsol, corrected for its size, and set against HSE06's band edges, with the energies of the states that are stable or nearly so from a larger supercell of 95 atoms", "program": "VASP 6.6.1, with our DFT code for the band edges and the permittivity, and pydefect 0.10.1 for the correction", "known_error": "This sort of defect wasn't checked systematically, but donors' levels deeper than 0.1 eV were 0.4 eV from measured ones on average, and anion vacancies' 0.6 eV; formation energies were 0.5 eV off for Schottky and Frenkel pairs, nearly all in halides, and a like calculation of neutral oxygen vacancies was 0.8 eV off; those tests had no larger supercell."}, "notes": ["The remaining notes are on the crystal's structure and ground state.", "Without spin–orbit coupling, the gap in r²SCAN+rVV10 of a compound of Pb, Bi or Po can be far wider than the real one, as it is in PbTe and Bi₂Te₃.", "With spin–orbit coupling a gap in r²SCAN+rVV10 is usually too narrow, so it needn't be nearer the real one than the gap without."], "caution": "Some of these results are doubtful; see the notes after them.", "structure": {"cell": {"a": 4.144, "c": 29.345}, "sites": [["Bi", "6c", 0, 0, 0.3992], ["Se", "3a", 0, 0, 0], ["Se", "6c", 0, 0, 0.2145]], "relaxed_in": "r²SCAN+rVV10", "starting_structure": "a measured one from the Crystallography Open Database"}, "values": {"host_band_gap_eV": 0.82, "stable_charges": null, "transition_levels": [{"charges": "0/-1", "above_valence_band_eV": null, "below_conduction_band_eV": null}], "formation_energy_with_fermi_level_at_valence_band_top_eV": {"0": null, "-1": 1.09}, "formation_energy_with_fermi_level_in_mid_gap_eV": 0.68, "growth_for_these_energies": {"favours_the_defect": "most", "chemical_potentials_from_elements_at_0_K_eV": {"Bi": 0.0, "Se": -0.73}, "in_equilibrium_with": ["elemental Bi"]}, "opposite_growth": {"chemical_potentials_from_elements_at_0_K_eV": {"Bi": -1.1, "Se": 0.0}, "in_equilibrium_with": ["elemental Se"], "adds_to_formation_energy_eV": 1.83}, "unpaired_electrons": {"0": 1, "-1": 0}}, "ground_state": {"method": "r²SCAN+rVV10", "program": "our DFT code", "energy_above_hull_meV_per_atom": 0, "magnetic_order": "none"}, "notes_on_the_results": {"notes": ["Charges from +3 to −1 were calculated, in a supercell of 50 atoms whose images lie 11.0 Å apart. There, at one mean-value k-point, away from Γ, VASP relaxed 32 defect structures with PBEsol, and then, with r²SCAN+rVV10, the best at each charge that the defect held. A relaxation stops, often at its first step in the second functional, once it is predicted to gain under 4 meV more in the first or 8 meV in the second, and that gain is counted. One that runs out of steps may have up to 50 meV left. The size correction (after Kumagai and Oba) uses a static permittivity of 14 to 81 by axis. Each of two sites of Se had its own search through the charges. The numbers here are for the site Se2, on which the defect costs least in r²SCAN+rVV10, to within 0.05 eV, at a charge of +1.", "Aligned by the mean electrostatic potential, HSE06's valence-band top lies 0.16 eV below r²SCAN+rVV10's, and its conduction-band bottom 0.06 eV above r²SCAN+rVV10's, whose gap is 0.61 eV with the supercell's settings. Spin–orbit coupling is left out, and may narrow that gap by up to about 1 eV. Unless it is said below, a deep level stays put while those edges move, so its depth changes by that edge's shift.", "With r²SCAN+rVV10, VASP also relaxed the states that are stable or nearly so in a larger supercell, of 95 atoms whose images lie 14.3 Å apart, and corrected them likewise. That changed their energies by +0.27 eV at +3, +0.22 eV at +2, +0.27 eV at +1, +0.03 eV at 0 and +0.06 eV at −1. The results include those changes, while the structures and any other state's energy are the first cell's. Counting from the valence-band top, the first cell alone gave (+3/+1) at 0.25 eV; (+1/−1) at 0.36 eV. Not all of that is settled. A still larger cell might move (+1/−1) by up to as much again, either way.", "At a charge of −1, it has 3 Bi at 3.04 to 3.07 Å and 3 Se at 3.35 to 3.40 Å, where Se had 3 Bi at 2.85 Å, and lies 0.5 Å off the site. At a charge of +1, it has 3 Se at 2.76 to 3.37 Å and 2 Bi at 3.08 to 3.14 Å, where Se had 3 Bi at 2.85 Å, and lies 0.7 Å off the site. At a charge of +3, it has 5 Se at 2.85 to 3.20 Å and 1 Bi at 3.16 Å, where Se had 3 Bi at 2.85 Å, and lies 2.3 Å off the site.", "The levels on the other site are only for information, and are from r²SCAN+rVV10's energies in the first supercell, counted from HSE06's valence-band top. On Se1 it costs 0.83 eV more in mid-gap, and has (+1/−1) at 0.07 eV.", "The charge 0 misses being stable by 0.13 eV. But its hole is taken to move with the valence-band top from r²SCAN to HSE06, which adds 0.16 eV, while those at +1 aren't, in much the same structure. So it may be stable, and its energy and levels aren't settled. Whether a charge more positive than 0 is stable isn't known, since that turns on an energy that this method can't give.", "These numbers aren't settled, and are only for information. The charges that came out stable are +3, +1 and −1. With the Fermi level at the valence-band top, the formation energy came out at 0.09 eV at a charge of +3, 0.43 eV at +2, 0.58 eV at +1 and 0.97 eV at 0. Counted from the valence-band top, the runs put the level (+3/+1) at 0.24 eV and the level (+1/−1) at 0.25 eV.", "Its structure at a charge of 0 isn't described here, and may differ by bonds that are broken or made. At a charge of +3 it has moved so far that it is really an interstitial beside a vacancy. Only the nearest neighbours are listed, so longer bonds may be left out. An element's sites are numbered in the order in which the structure lists them."]}, "run_times": {"this_property": ["Our DFT code, r²SCAN single point, 2 runs (5 atoms): 5 s (100 k-points) and 8 s (338 k-points) on 4 vCPUs (AMD EPYC).", "Our DFT code, r²SCAN single point with band energies, 3 runs (5 atoms): from 4 s (121 k-points, bands at 4 k-points) to 13 s (200 k-points, bands at 104 k-points) on 4 vCPUs (AMD EPYC), summing to 25 s.", "Our DFT code, HSE06 single point with band energies (5 atoms, 121 k-points, bands at 4 k-points): 66 s on 16 vCPUs (AMD EPYC).", "Our DFT code, r²SCAN DFPT Γ-point phonons, permittivity and Born charges with their ground state (5 atoms, 338 k-points, further k-points of its own for the field's response): 59 s on 16 vCPUs (AMD EPYC).", "pydefect, finite-size charge corrections, 36 runs: 2 to 5 s each on 4 vCPUs, summing to 93 s.", "Its runs, timed or not, include those on the perfect crystal, and any on an element, but not those behind its hull of competing phases."]}}